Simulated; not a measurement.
{"formula": "BiGa2Se4", "space_group": "P4/nnc", "property": "relaxed structure and formation energy", "method": {"name": "r²SCAN+rVV10", "program": "dft", "known_error": "On compounds with a large volume per atom in our tests, it missed measured formation enthalpies by 0.06 eV per atom and volumes by 1.7% on average. Its competing phases and elements may have used any of our builds. Put on one zero, their energies agreed within 0.13 meV per atom in nine of ten, but about one magnetic run in fifty ended in another state."}, "notes": ["A learned potential took the relaxation's first steps, and DFT finished it. No distortion of lower symmetry was looked for, except any that an order of spins or orbitals brings, so the crystal may be unstable against one.", "The values with spin–orbit coupling rest on a further run, with no atom moved. All the others leave it out. In our tests on four compounds of Pb, formation energies lay 0.12 eV per atom below measured enthalpies on average without the coupling, and 0.03 below with it.", "The hull is built from a list of measured and predicted phases of these elements, in the same method. Most of those were relaxed by a learned potential and then loosely by DFT, which in a few left the potential's cell as it was.", "Without spin–orbit coupling, which lowers free atoms of Tl, Pb, Bi and Po, the cohesive energy is too high.", "A label such as Ga1 counts that element's sites, in the structure's order.", "The formation energy is relative to rhombohedral Bi, α-Ga and trigonal Se.", "Our list of phases has no other structure of this formula, so none was compared.", "Without spin–orbit coupling, the gap in r²SCAN+rVV10 of a compound of Pb, Bi or Po can be far wider than the real one, as it is in PbTe and Bi₂Te₃.", "With spin–orbit coupling a gap in r²SCAN+rVV10 is usually too narrow, so it needn't be nearer the real one than the gap without."], "caution": "Some of these results are doubtful; see the notes after them.", "structure": {"origin_choice": 2, "cell": {"a": 7.752, "c": 12.547}, "sites": [["Bi", "4e", 0.25, 0.25, 0.1241], ["Ga", "4c", 0.25, 0.75, 0.75], ["Ga", "4d", 0.25, 0.75, 0], ["Se", "16k", 0.0746, 0.5892, 0.1254]], "relaxed_in": "r²SCAN+rVV10", "before_relaxation": {"source": "a calculated one from the Materials Project", "space_group": "P4/nnc", "origin_choice": 2, "cell": {"a": 7.843, "c": 12.64}, "sites": [["Bi", "4e", 0.25, 0.25, 0.1251], ["Ga", "4c", 0.25, 0.75, 0.75], ["Ga", "4d", 0.25, 0.75, 0], ["Se", "16k", 0.0795, 0.5885, 0.1254]]}}, "values": {"formation_energy_eV_per_atom": -0.629, "energy_above_hull_meV_per_atom": 0, "cohesive_energy_eV_per_atom": 3.4, "band_gap_eV": 2.33, "gap_is_direct": false, "least_direct_gap_eV": 2.42, "density_g_per_cm3": 5.85, "volume_Å3_per_atom": 26.93, "magnetic_order": "none", "formation_energy_with_spin_orbit_eV_per_atom": -0.603, "band_gap_with_spin_orbit_eV": 1.67, "least_direct_gap_with_spin_orbit_eV": 1.83, "dimensions_of_bonding": 3, "is_polar": false, "nearest_neighbours_Å": {"Ga–Se": 2.42, "Bi–Se": 2.96}, "neighbours": {"Bi": "4 Se at 2.96 Å and 1 Bi at 3.16 Å [BiSe₄, flat, with angles of 90 and 179°]", "Ga1": "4 Se at 2.42 Å [GaSe₄ tetrahedron, angles 99 to 118°]", "Ga2": "4 Se at 2.42 Å [GaSe₄ tetrahedron, angles 99 to 115°]", "Se": "2 Ga at 2.42 Å (81° apart) and 1 Bi at 2.96 Å"}, "shortest_distances_of_other_pairs_Å": {"Ga–Ga": 3.14}, "lowest_mixture_of_other_formulas": [{"formula": "Ga2Se3", "space_group": "Cc", "share_of_atoms": 0.714, "formation_energy_eV_per_atom": -0.694, "structure_is_from": "the Materials Project"}, {"formula": "Bi2Se3", "space_group": "R-3m", "share_of_atoms": 0.238, "formation_energy_eV_per_atom": -0.439, "structure_is_from": "the Materials Project"}, {"formula": "Bi", "share_of_atoms": 0.048}], "energy_above_that_mixture_meV_per_atom": -29}, "notes_on_the_results": {"notes": ["Through its 4 Se, Bi shares corners with 8 Ga. Through its 4 Se, each Ga shares edges with 2 Ga, and corners with 4 Bi.", "The relaxed crystal is itself among the listed phases, one from the Materials Project, and the Materials Project or the COD lists a sample in its space group.", "No moments survive from a start with parallel spins.", "The band gap is indirect, from M to A. At their nearest, the two edges' k-points lie 0.25 Å⁻¹ apart. The least direct gap lies at A.", "Its band edges weren't searched for again with spin–orbit coupling, so its gap with that may be too wide."]}, "run_times": {"relaxation_and_ground_state": ["r²SCAN+rVV10 single point, 3 runs (28 atoms): from 21 s (8 k-points) to 49 s (18 k-points, spin-polarised) on 4 vCPUs, summing to 95 s.", "r²SCAN+rVV10 relaxation (28 atoms, 18 k-points, 6 steps): 59 s on 4 vCPUs (Intel Xeon Platinum 8488C).", "r²SCAN+rVV10 single point with band energies (28 atoms, 18 k-points, bands at 24 k-points): 3 s on one H100 GPU.", "r²SCAN+rVV10 single point with band energies (28 atoms, 18 k-points, bands at 13 k-points): 39 s on 4 vCPUs (Intel Xeon 6975P-C).", "r²SCAN+rVV10+SOC single point with band energies (28 atoms, 8 k-points, bands at 12 k-points): 30 s on 16 vCPUs (AMD EPYC).", "Together these used 21 vCPU-minutes and 3 s of an H100."]}}